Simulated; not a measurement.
{"formula": "V2I3Br", "space_group": "C2/m", "property": "Bader charges", "method": {"name": "r²SCAN+U+rVV10 (U = 1 eV on V), with Bader's analysis of the density", "program": "our DFT code", "known_error": "In our tests on over 100 crystals, our DFT code's and VASP's mean charges of an element differed by 0.01 e in the median, and by about 0.3 e at most, in perchlorates, where our DFT code's match a calculation with all the electrons."}, "notes": ["A Bader charge is not an oxidation state: in a salt it's usually smaller, and in an alloy it also counts how the atoms share the space.", "Our own script averages the atoms' charges, and gives any maximum of the density on a bond between two like atoms of a non-metal or metalloid to those atoms.", "The values leave out spin–orbit coupling.", "The remaining notes are on the crystal's structure and ground state.", "In our tests on five chlorides and bromides, the gap in r²SCAN with a U was up to 1.5 eV too narrow.", "r²SCAN+U+rVV10 can choose the wrong magnetic order, or give one to a crystal that really has none."], "caution": "The crystal's structure or ground state is in some doubt; see the notes after the results.", "values": {"mean_charges_e": {"V": 1.25, "I": -0.6, "Br": -0.69}, "mean_basin_volumes_Å3": {"V": 13.0, "I": 41.8, "Br": 35.4}}, "structure": {"cell": {"a": 17.616, "b": 4.032, "c": 13.751, "beta": 129.77}, "sites": [["V", "4i", 0.2484, 0, 0.1286], ["V", "4i", 0.2528, 0, 0.6287], ["I", "4i", 0.1228, 0, 0.1903], ["I", "4i", 0.3719, 0, 0.5523], ["I", "4i", 0.3697, 0, 0.0595], ["Br", "4i", 0.1472, 0, 0.7064]], "relaxed_in": "r²SCAN+U+rVV10 (U = 1 eV on V)", "starting_structure": "a guess, made by putting other elements into another crystal's structure, and relaxing or resizing it with learned potentials"}, "ground_state": {"method": "r²SCAN+U+rVV10", "program": "our DFT code", "energy_above_hull_meV_per_atom": 12, "magnetic_order": "antiferromagnetic", "kind_of_order_is_decided_in_this_method": false}, "notes_on_the_results": {"notes": ["The remaining notes are on the crystal's structure and ground state.", "The magnetic order is undecided, since the lowest states are too close to rank with confidence."]}, "run_times": {"this_property": ["Our DFT code, r²SCAN+U+rVV10 single point with Bader charges (24 atoms, 80 k-points, spin-polarised): 2.4 min on 16 vCPUs (Intel Xeon)."]}}